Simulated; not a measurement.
{"guest": "Hf", "face": "Mo(321)", "about": "Hf in place of Mo, from the face inwards. That bears on whether it gathers at the face of a growing film of Mo, or is buried in it. The face was cut from the crystal with a = 3.15 Å. It has narrow (110) terraces, between close-packed steps.", "method": "Plane-wave PAW DFT in VASP 6.6.1, with its usual datasets at 450 eV. rev-vdW-DF2 made the structures, from the proposals of the learned potential PET-MAD. RPBE, BEEF-vdW and r²SCAN+rVV10 are single points on those, with all lengths scaled to each one's own lattice. The face is an ideal one, in a small cell with no other defect, and energies are electronic unless they say otherwise. The slab is Mo39, 9.9 Å thick with its lowest 12 atoms held, in a cell of 0.56 nm² by 23.6 Å. Its k-mesh is 3×3 for structures and 4×5 shifted for energies, which are extrapolated from a Gaussian smearing of 0.2 eV, and have a dipole correction. The slab's runs have no spin, and each state was tested for a magnet from one start in rev-vdW-DF2. Against rev-vdW-DF2's, lengths are +0.9% in RPBE, +0.6% in BEEF-vdW, +0.0% in r²SCAN+rVV10. The guest is counted from solid Hf, and the atom that it replaces from solid Mo.", "search": "One Mo atom was replaced in each of 4 of its planes. At each site, PET-MAD relaxed 32 starts up to 1.5 Å off the site, and DFT the lowest one or two that stayed within 2.4 Å of it and left the other atoms on theirs. Any structure in which whole planes of the film had slid was set aside, even if lower, since these values are for the unfaulted film. The guest may be lower between the atoms, on top of the face, or where a neighbour has filled the site, none of which is sought here, and nor is any barrier.", "known_errors": ["Our check against measurements, mostly quoted ones, had only lone atoms in pure metals, with no halogen and only two on a lattice site. It added the interstitials' zero-point energies. For the deepest H's energy against the enthalpy of solution in the bulk, in 14 cases (H), rev-vdW-DF2 was off by a mean 0.11 eV (24% of their mean size), and by 21% in the changes between them, which met our mark. The first figure is 42% in RPBE, 52% in BEEF-vdW and 23% in r²SCAN+rVV10. For the face's state against the deepest, beside the enthalpy of segregation, in 15 cases (C, S, Si and H), rev-vdW-DF2 was off by a mean 0.29 eV (23% of their mean size), and by 56% in the changes between them, which missed our mark. The first figure is 25% in RPBE, 25% in BEEF-vdW and 30% in r²SCAN+rVV10. Those on a lattice site were off by 0.70 eV (50%) and 0.75 eV (79%), against measurements that we had marked beforehand as weak.", "In random samples, the differences between a case's states and tops moved by a mean 0.01 eV (1% of their mean size) and at most 0.10 eV, in 174 cases, with two more k-points each way in rev-vdW-DF2. Lone atoms' formation energies then moved by a mean 0.01 eV (1% of their mean size) and at most 0.14 eV, in 171 cases. The Bader charges' grid wasn't tested.", "Our DFT code, a second code with its own datasets, differed on the energies between states and tops by a mean 0.02 eV (1% of their mean size) and at most 0.14 eV, in 122 cases, and in r²SCAN+rVV10 by a mean 0.02 eV (1% of their mean size) and at most 0.15 eV, in 122 cases. It didn't repeat the formation energies.", "On lattice sites, a larger slab moved those differences in rev-vdW-DF2 by a mean 0.11 eV (13% of their mean size) and at most 0.53 eV, in 18 cases, and the formation energies by a mean 0.09 eV (5% of their mean size) and at most 0.59 eV, in 20 cases.", "Between the atoms, a larger slab moved those differences in rev-vdW-DF2 by a mean 0.08 eV (4% of their mean size) and at most 0.37 eV, in 9 cases, and the formation energies by a mean 0.05 eV (4% of their mean size) and at most 0.20 eV, in 9 cases.", "With three times the starts, on the same potential, 1 of 119 states and 1 of 15 tops were new or over 0.05 eV lower."], "sites": [{"site_under_the_outermost_atoms_Å": 0.0, "the_guest_lies": "in the site", "formation_energy_eV": {"rev-vdW-DF2": -0.99, "RPBE": -0.85, "BEEF-vdW": -0.86, "r²SCAN+rVV10": -0.97, "range": "0.14 eV, 15% of their mean size", "signs": "agree"}, "energy_over_that_at_4.0_Å_eV": {"rev-vdW-DF2": -0.54, "RPBE": -0.48, "BEEF-vdW": -0.44, "r²SCAN+rVV10": -0.51, "range": "0.10 eV, 20% of their mean size", "signs": "agree"}, "in_rev-vdW-DF2": {"move_off_the_site_Å": 0.27, "height_over_the_clean_face's_outermost_atoms_Å": 0.26, "nearest_neighbours_Å": {"Mo": [2.76, 2.79, 2.79, 2.82, 2.85, 3.12, 3.19, 3.2]}, "bader_charge_e": 0.74, "largest_move_of_a_film_atom_Å": 0.06, "it_and_its_neighbours_Å": "Hf 0.00 0.00 0.26; Mo -2.75 -0.05 0.00; Mo -0.85 -0.52 -2.35; Mo 0.98 1.95 -1.48; Mo 2.80 -0.06 -0.02; Mo 0.93 -2.50 -0.73; Mo -1.77 1.91 -1.46; Mo -1.79 -2.44 -0.73; Mo 1.86 -0.50 -2.30"}}, {"site_under_the_outermost_atoms_Å": 0.7, "the_guest_lies": "in the site", "formation_energy_eV": {"rev-vdW-DF2": -1.01, "RPBE": -0.9, "BEEF-vdW": -0.92, "r²SCAN+rVV10": -1.03, "range": "0.13 eV, 13% of their mean size", "signs": "agree"}, "energy_over_that_at_4.0_Å_eV": {"rev-vdW-DF2": -0.55, "RPBE": -0.53, "BEEF-vdW": -0.5, "r²SCAN+rVV10": -0.57, "range": "0.07 eV, 13% of their mean size", "signs": "agree"}, "in_rev-vdW-DF2": {"move_off_the_site_Å": 0.29, "height_over_the_clean_face's_outermost_atoms_Å": -0.46, "nearest_neighbours_Å": {"Mo": [2.78, 2.79, 2.8, 2.82, 2.86, 2.92, 3.11, 3.12, 3.22, 3.29]}, "bader_charge_e": 0.93, "largest_move_of_a_film_atom_Å": 0.14, "it_and_its_neighbours_Å": "Hf 0.00 0.00 -0.46; Mo 0.97 -2.38 -1.51; Mo -0.89 2.60 0.03; Mo -2.79 0.08 -0.75; Mo 2.80 0.08 -0.74; Mo -0.84 -0.42 -3.16; Mo 0.97 2.02 -2.32; Mo -1.78 -2.33 -1.48; Mo 1.84 2.48 -0.01; Mo -1.72 2.01 -2.30; Mo 1.87 -0.40 -3.13"}}, {"site_under_the_outermost_atoms_Å": 2.3, "the_guest_lies": "in the site", "formation_energy_eV": {"rev-vdW-DF2": -0.45, "RPBE": -0.35, "BEEF-vdW": -0.42, "r²SCAN+rVV10": -0.46, "range": "0.11 eV, 26% of their mean size", "signs": "agree"}, "energy_over_that_at_4.0_Å_eV": {"rev-vdW-DF2": 0.0, "RPBE": 0.02, "BEEF-vdW": 0.0, "r²SCAN+rVV10": 0.0, "range": "0.02 eV, of values near zero", "signs": "too near zero to tell"}, "in_rev-vdW-DF2": {"move_off_the_site_Å": 0.02, "height_over_the_clean_face's_outermost_atoms_Å": -2.31, "nearest_neighbours_Å": {"Mo": [2.68, 2.77, 2.77, 2.77, 2.77, 2.77, 2.78, 2.78, 3.02, 3.08, 3.12, 3.15, 3.16, 3.16]}, "bader_charge_e": 1.06, "largest_move_of_a_film_atom_Å": 0.21, "it_and_its_neighbours_Å": "Hf 0.00 0.00 -2.31; Mo 1.04 0.47 0.12; Mo -0.96 2.44 -1.41; Mo 0.93 -2.47 -3.15; Mo 0.93 1.97 -4.02; Mo 2.77 -0.02 -2.32; Mo -2.77 -0.01 -2.31; Mo -1.01 -2.01 -0.69; Mo -0.94 -0.51 -4.88; Mo -1.89 0.43 0.00; Mo 1.75 -1.96 -0.71; Mo 1.80 2.39 -1.41; Mo -1.81 -2.44 -3.13; Mo -1.82 1.95 -3.99; Mo 1.81 -0.50 -4.86"}}, {"site_under_the_outermost_atoms_Å": 4.0, "the_guest_lies": "in the site", "formation_energy_eV": {"rev-vdW-DF2": -0.45, "RPBE": -0.37, "BEEF-vdW": -0.42, "r²SCAN+rVV10": -0.46, "range": "0.09 eV, 21% of their mean size", "signs": "agree"}, "in_rev-vdW-DF2": {"move_off_the_site_Å": 0.02, "height_over_the_clean_face's_outermost_atoms_Å": -3.99, "nearest_neighbours_Å": {"Mo": [2.76, 2.76, 2.77, 2.77, 2.77, 2.77, 2.81, 2.82, 3.16, 3.16, 3.17, 3.18, 3.18, 3.19]}, "bader_charge_e": 1.01, "largest_move_of_a_film_atom_Å": 0.09, "it_and_its_neighbours_Å": "Hf 0.00 0.00 -3.99; Mo 0.90 1.96 -5.71; Mo -0.91 2.46 -3.11; Mo -0.91 -1.98 -2.27; Mo 0.91 -2.47 -4.86; Mo -2.77 0.00 -3.99; Mo 2.77 0.00 -3.98; Mo 0.90 0.49 -1.37; Mo -0.96 -0.50 -6.59; Mo 1.83 2.43 -3.13; Mo -1.84 -2.43 -4.84; Mo 1.83 -1.96 -2.29; Mo -1.86 1.94 -5.69; Mo 1.79 -0.49 -6.57; Mo -1.84 0.48 -1.42"}}], "run_times": ["rev-vdW-DF2 single points on a crystal at several volumes in VASP, 2 runs (1 to 2 atoms): 280 to 353 s each on 16 vCPUs (AMD EPYC, Intel Xeon).", "RPBE single points on a crystal at several volumes in VASP, 2 runs (1 to 2 atoms): 25 to 37 s each on 16 vCPUs (AMD EPYC).", "BEEF-vdW single points on a crystal at several volumes in VASP, 2 runs (1 to 2 atoms): 420 to 448 s each on 16 vCPUs (AMD EPYC).", "r²SCAN+rVV10 single points on a crystal at several volumes in VASP, 2 runs (1 to 2 atoms): 94 to 334 s each on 16 vCPUs (AMD EPYC, Intel Xeon).", "a search with the learned potential PET-MAD, 5 runs (39 atoms): 35 to 58 s each on 16 vCPUs (AMD EPYC, Intel Xeon).", "rev-vdW-DF2 relaxation of a slab in VASP, with the learned potential PET-MAD choosing the steps, 6 runs (39 atoms): 589 to 871 s each on 16 vCPUs (AMD EPYC, Intel Xeon).", "rev-vdW-DF2 single point on a slab in VASP, with Bader's charges by critic2, 5 runs (39 atoms): 517 to 1,001 s each on 16 vCPUs (AMD EPYC, Intel Xeon).", "RPBE, BEEF-vdW and r²SCAN+rVV10 single points on a slab in VASP, 5 runs (39 atoms): 1,638 to 5,334 s each on 16 vCPUs (AMD EPYC, Intel Xeon).", "rev-vdW-DF2 test for spin in VASP, 5 runs (39 atoms): 1,044 to 7,038 s each on 16 vCPUs (AMD EPYC, Intel Xeon)."]}